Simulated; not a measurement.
{"formula": "C7H7ClN2O3", "space_group": "C2/c", "property": "refractive index and optical absorption", "method": {"name": "r²SCAN+rVV10 by independent particles, moved to HSE06's gap, without excitons, local fields, phonons or spin–orbit coupling", "program": "dft", "known_error": "In our tests on three crystals of molecules or rare-gas atoms the refractive index was 6 to 9% too high, partly because their relaxed cells are denser than the measured ones."}, "notes": ["Local fields, which are strong in a molecule or a molecular ion, would lower the index most along its bonds, and can halve the birefringence, though they hardly changed a carbonate's.", "The onsets rest on HSE06's gap, which is too narrow in such crystals, and leave out excitons, which lower a real edge and so take back much of that error, or reverse it. In our two tests, that gap lay 0.3 and 0.4 eV above the measured edge of absorption.", "Coordinates of k are in the reciprocal axes of the conventional cell.", "The remaining notes are on the crystal's structure and ground state.", "In a crystal of molecules, the gap in r²SCAN+rVV10 was typically 35 to 45% narrower than by G₀W₀ in our tests."], "structure": {"cell": {"a": 25.11, "b": 4.912, "c": 14.545, "beta": 110.14}, "sites": [["C", "8f", 0.0708, 0.0586, 0.062], ["C", "8f", 0.0736, 0.2709, 0.9056], ["C", "8f", 0.0914, 0.1309, 0.6374], ["C", "8f", 0.091, 0.064, 0.9847], ["C", "8f", 0.1329, 0.3176, 0.6369], ["C", "8f", 0.1323, 0.1301, 0.486], ["C", "8f", 0.154, 0.3213, 0.5605], ["H", "8f", 0.0194, 0.4504, 0.3487], ["H", "8f", 0.0391, 0.2063, 0.0637], ["H", "8f", 0.0747, 0.1308, 0.6968], ["H", "8f", 0.1494, 0.4632, 0.6957], ["H", "8f", 0.1857, 0.4666, 0.5562], ["H", "8f", 0.2434, 0.0314, 0.2345], ["H", "8f", 0.2441, 0.1992, 0.144], ["O", "8f", 0.0289, 0.4126, 0.9043], ["O", "8f", 0.1008, 0.3056, 0.8515], ["O", "8f", 0.2345, 0.211, 0.2034], ["N", "8f", 0.1517, 0.1509, 0.4087], ["N", "8f", 0.17, 0.2058, 0.3522], ["Cl", "4c", 0.25, 0.25, 0], ["Cl", "4e", 0, 0.1721, 0.25]], "relaxed_in": "r²SCAN+rVV10", "starting_structure": "a measured one from the Crystallography Open Database"}, "values": {"refractive_index_at_long_wavelengths": 1.8, "electronic_permittivity": 3.22, "refractive_index_at_589_nm": 1.86, "refractive_index_at_589_nm_by_polarisation": {"at 42° from a": 1.68, "along b": 1.76, "at 22° from c": 2.13}, "birefringence_at_long_wavelengths": 0.396, "birefringence_at_589_nm": 0.45, "abbe_number": 14, "onset_of_direct_absorption_at_1_per_μm_eV": 3.15, "onset_above_band_gap_eV": 0.04, "onset_of_direct_absorption_at_10_per_μm_eV": 3.94, "direct_absorption_at_589_nm_per_μm": 0, "efficiency_of_an_ideal_solar_cell_0.5_μm_thick_by_direct_absorption_percent": 3.1}, "ground_state": {"method": "r²SCAN+rVV10", "program": "dft", "energy_above_hull_meV_per_atom": 307, "magnetic_order": "none"}, "notes_on_the_results": {"notes": ["Every transition is moved up by 0.99 eV, which makes the least direct gap 3.13 eV, as in HSE06. That is also its band gap, to within 0.02 eV.", "The transition across r²SCAN+rVV10's least direct gap, at a point near k = (0, 0.48, 0), is weak: its Kane energy 2|p|²/m is 0.03 eV, as a mean over polarisations. That is summed over the 2 transitions within about 0.03 eV of the lowest. The first transition at that point whose mean Kane energy is 1 eV or more lies 1.46 eV higher.", "Some polarisation reaches 1 per μm at 3.13 eV, and at 3.41 eV all of them do, a spread of 0.29 eV. The first polarisation lies at 6° from a and the last nearly perpendicular to the ab plane, 89° apart.", "Up to 10 eV, the mean ε₂, smoothed by 0.1 eV, has 6 peaks, of which the lowest in energy and the most prominent are 5.9 at 4.7 eV, 2.7 at 6.0 eV, 1.7 at 7.3 eV and 2.5 at 9.4 eV.", "Sunlight (AM1.5G) offers 1.3 mA/cm² above the band gap of 3.11 eV, of which a film 500 nm thick on a mirror, with no reflection at its front, absorbs 1.2. With only the radiative loss of a perfect absorber with that gap, a film's efficiency would be 3.1%.", "The remaining notes are on the crystal's structure and ground state.", "Its volume ends 7% smaller than in the measured structure from which it began. The calculation leaves out thermal and zero-point expansion."]}, "run_times": {"this_property": ["HSE06 single point with band energies (80 atoms, 15 k-points, bands at 7 k-points): 77 s on 32 vCPUs (Intel Xeon).", "r²SCAN+rVV10 single point with independent-particle optics (80 atoms, 24 k-points, 12-point k-mesh for the optics, 339 bands, k·p interpolation between the k-points): 62 s on 16 vCPUs (Intel Xeon).", "r²SCAN+rVV10 single point with independent-particle optics (80 atoms, 24 k-points, 1 k-point for the optics, 105 empty bands): 60 s on 16 vCPUs (Intel Xeon).", "Together these used 74 vCPU-minutes."]}}